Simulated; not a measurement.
{"step": "Ir(CH2CHCH)(CO)3* → Ir(CO)3* + CH2CHCH*", "face": "Ir(111)", "about": "Part of a network of reactions for the thermal atomic layer deposition of Ir on itself. The slab was cut from the crystal at rev-vdW-DF2's lattice (a = 3.859 Å), and is 11.1 Å thick, with its lowest 67% of atoms held. In rev-vdW-DF2's tests of this slab with Cl, CO and an adatom, a finer k-mesh than the energies' moved an energy of adsorption by up to 0.02 eV (1.0%), a wider cell (where the site was the same) by 0.05 eV (2.3%), and more held layers by 0.06 eV (2.9%), where the percentages are of those energies' mean size.", "method": "Plane-wave PAW DFT in our DFT code. rev-vdW-DF2 made the structures and vibrations, from starts that learned potentials proposed, and r²SCAN+rVV10, optB88-vdW and RPBE are single points on those structures. optB88-vdW is close kin to rev-vdW-DF2, so their agreement shows little, and RPBE has no dispersion, so it binds large fragments too weakly. A star marks what is adsorbed. Each fragment is alone in its cell on a clean face, where a film that grows is crowded and rough. Energies are electronic, with no zero-point energy unless they say so. The slab is Ir150, with its lowest 100 atoms held, in a cell of 1.61 nm² by 30 Å, with a dipole correction. Its k-mesh is 2×2 shifted for structures and 3×3 shifted for energies, which are extrapolated from a Gaussian smearing of 0.2 eV. Each energy had a search for lower electronic states. rev-vdW-DF2's also tested for a magnet, and the other methods have spin only where it found one. Wavenumbers are with the slab held still, so by the reduced mass the stretch of a bond to one of its atoms is too low, by up to about half where that atom is much the lighter. Reactants and products are each at their lowest found, and apart, from runs that aren't among those timed here. Atoms count as bonded within 1.22 times the sum of their covalent radii plus 0.1 Å, and hollows of different stacking aren't told apart.", "search": "The learned potential PET-MAD began 32 scans, and refined the lowest, which it also tried at 24 other places. Another learned potential climbed from 32 copies of the lowest tops. DFT tried 2 of the lowest paths, and a lower one may exist. Moves between sites and conformers are taken to be faster than the step. One calculator jumped between all these structures, which is the likely cause of any warning on its trajectory's energy.", "known_errors": ["Against 15 barriers of small molecules on Ru, Rh, Ir and NiAl, derived from measurements (three are those of functionals that match molecular beams, one of them RPBE), the mean absolute error was 0.41 eV (46% of the mean size) in rev-vdW-DF2, 0.50 (55%) in r²SCAN+rVV10, 0.35 (39%) in optB88-vdW and 0.16 (18%) in RPBE. On average rev-vdW-DF2 put the 7 from the gas 0.56 eV (77%) too low, the 5 splittings on the surface 0.29 eV (31%) too low and the 3 recombinations 0.28 eV (22%) too high. In rev-vdW-DF2, 29 differences between them of over 0.2 eV (0.87 on average) were 58% off, and 86% had the right sign. So rev-vdW-DF2 missed our pass mark (0.2 eV and 25%, with differences under 50% off and 85% right in sign). RPBE met it. Trends between faces are barely tested. No measured case had a halogen, a precursor or a large ligand, or was on Mo or a silicide.", "In all 26 whole reactions that were checked against tabulated enthalpies (of metal halides, carbonyls and RuO₄), all four methods put the way from the gaseous precursor to the film too far uphill, by a mean 1.6 to 1.9 eV a molecule (47% to 57% of the mean size). Their spread doesn't show this error, and how it's shared among the steps is unknown.", "A random 162 steps were searched again on PET-MAD alone, about three times as hard and from another seed. In rev-vdW-DF2 its top was over 0.1 eV lower (about 14% of a typical barrier) in 24, and that much higher in 11. Only 10 of the lower ones were converged saddles that lead to the products, and those were at most 0.5 eV lower.", "As a test of the program alone, VASP made r²SCAN+rVV10 single points on the same structures for 1099 steps of smaller fragments without spin. Its barriers differed from our DFT code's by a mean 0.004 eV (0.6% of their mean size), and by at most 0.03."], "outcome": "The top is a saddle that was converged on DFT's forces, with a negative curvature along its mode. DFT relaxations from its two sides gave the structures before and after it. Those could stop at 0.05 eV/Å, so either may be a shelf and no true minimum.", "top_above_the_reactants_eV": {"rev-vdW-DF2": -0.01, "r²SCAN+rVV10": 0.0, "optB88-vdW": 0.04, "RPBE": 0.0, "range": "0.05 eV, of values near zero (0.05 eV without RPBE)"}, "reaction_energy_eV": {"rev-vdW-DF2": -0.57, "r²SCAN+rVV10": -0.59, "optB88-vdW": -0.56, "RPBE": -0.81, "range": "0.25 eV, 40% of their mean size (0.03 eV without RPBE)", "signs": "agree"}, "rates": {"about": "By transition-state theory, at kT/h over the highest in free energy of the top and the two sides, with no tunnelling, diffusion or count of equivalent paths. Where two fragments meet, a constant is per site, and is to be multiplied by both coverages. The adsorbate's atoms vibrate harmonically on a rigid slab, with imaginary modes and those under 50 cm⁻¹ raised to that, which understates the entropy of what is loosely bound.", "°C": [200, 300, 400], "forward": {"rev-vdW-DF2_zero_point_change_to_the_top_eV": -0.06, "rev-vdW-DF2_prefactor_over_the_top_at_300_°C_per_s": "5.4e+12", "log10_rate_constant_per_s": {"rev-vdW-DF2": [13.0, 13.1, 13.1], "r²SCAN+rVV10": [13.0, 13.1, 13.1], "optB88-vdW": [12.9, 12.9, 12.9], "RPBE": [13.0, 13.1, 13.1], "range": [0.1, 0.2, 0.2], "range_without_RPBE": [0.1, 0.2, 0.2]}}, "backward": {"rev-vdW-DF2_zero_point_change_to_the_top_eV": -0.02, "rev-vdW-DF2_prefactor_over_the_top_at_300_°C_per_s": "2.6e+12", "log10_rate_constant_per_s": {"rev-vdW-DF2": [6.1, 7.3, 8.2], "r²SCAN+rVV10": [6.0, 7.2, 8.1], "optB88-vdW": [6.2, 7.3, 8.1], "RPBE": [3.6, 5.2, 6.4], "range": [2.6, 2.1, 1.8], "range_without_RPBE": [0.2, 0.1, 0.1]}}}, "in_rev-vdW-DF2": {"apart": {"Ir(CH2CHCH)(CO)3*": "Ir to 3 Ir; C to 1 Ir (×4)", "Ir(CO)3*": "Ir to 3 Ir; C to 1 Ir", "CH2CHCH*": "C to 2 Ir; C to 1 Ir (×2)"}, "along_the_path": {"before": {"eV_against_the_top_on_the_structures_mesh": -0.06, "parting_Ir1–C2_Å": 2.12, "bonded": "Ir to 3 Ir; C to 1 Ir (×5)"}, "top": {"eV_against_the_top_on_the_structures_mesh": 0.0, "parting_Ir1–C2_Å": 2.36, "bonded": "Ir to 3 Ir; C to 2 Ir; C to 1 Ir (×4)"}, "after": {"eV_against_the_top_on_the_structures_mesh": -0.14, "parting_Ir1–C2_Å": 2.92, "bonded": "Ir to 3 Ir; C to 2 Ir; C to 1 Ir (×4)"}}, "at_the_top": {"bonds_to_the_slab_Å": {"Ir1–Ir(s)": [2.64, 2.75, 2.88], "C2–Ir(s)": [2.08, 2.46], "C4–Ir(s)": [2.24], "C6–Ir(s)": [2.18], "C9–Ir(s)": [2.07], "C13–Ir(s)": [2.03]}, "own_bonds_Å": {"Ir1–C2": 2.36, "C2–C4": 1.47, "C4–C6": 1.43, "Ir1–C9": 2.01, "C9–O10": 1.18, "Ir1–C11": 1.87, "C11–O12": 1.16, "Ir1–C13": 2.04, "C13–O14": 1.18}, "bader_charge_e": -0.38, "bader_charges_e": {"Ir1": 0.45, "C2": -0.3, "C4": -0.06, "C6": -0.09, "C9": 0.82, "O10": -1.08, "C11": 0.95, "O12": -1.09, "C13": 0.84, "O14": -1.08}, "work_function_eV": {"clean": 5.75, "with_it": 5.69}, "d_band_centre_of_the_bonded_atoms_when_clean_eV": -2.13, "largest_move_of_a_slab_atom_Å": 0.21, "wavenumbers_cm-1": "130i 41 54 57 68 71 88 119 126 190 211 235 363 366 388 405 419 421 433 448 476 497 514 536 561 711 776 879 922 957 1013 1170 1188 1343 1425 1782 1798 2007 2967 2976 3027 3095", "structure_Å": "Ir1 0.00 0.00 2.30; C2 -0.63 -2.23 1.84; H3 -1.61 -2.24 2.34; C4 0.28 -3.33 2.20; H5 -0.18 -4.22 2.63; C6 1.70 -3.22 2.28; H7 2.25 -4.03 2.76; H8 2.15 -2.23 2.41; C9 1.35 1.48 2.20; O10 1.97 2.18 2.92; C11 0.07 -0.24 4.16; O12 0.13 -0.40 5.30; C13 -1.65 1.19 2.21; O14 -2.33 1.68 3.05; Ir(s) -0.20 -1.31 0.02; Ir(s) -1.59 1.13 0.18; Ir(s) 1.25 1.18 0.16; Ir(s) -1.56 -3.60 0.03; Ir(s) 1.24 -3.65 0.20"}}, "notes": ["Whatever has over nine atoms other than H is in a wider cell than the rest. Each energy is taken against its own cell's clean slab."], "run_times": ["a search for a fragment's poses with the learned potential PET-MAD (164 atoms): 3,425 s on 16 vCPUs (AMD EPYC).", "a search for a step's saddles with the learned potential PET-MAD (164 atoms): 1,577 s on 16 vCPUs (AMD EPYC).", "rev-vdW-DF2 search for a saddle and its ends in our DFT code, with the learned potential PET-MAD choosing the steps (164 atoms): 2,351 s on 16 vCPUs (AMD EPYC).", "rev-vdW-DF2 relaxation of a slab in our DFT code (150 atoms): 177 s on 16 vCPUs (AMD EPYC).", "a run of our DFT code that needed more memory, 2 runs (150 to 164 atoms): 260 to 489 s each on 16 vCPUs (AMD EPYC).", "rev-vdW-DF2 single point on a slab in our DFT code, with a search for lower electronic states, 2 runs (150 to 164 atoms): 962 to 984 s each on 32 vCPUs (AMD EPYC, Intel Xeon).", "r²SCAN+rVV10 single point on a slab in our DFT code, with a search for lower electronic states, 2 runs (150 to 164 atoms): 475 to 915 s each on 16 vCPUs (AMD EPYC, Intel Xeon).", "optB88-vdW single point on a slab in our DFT code, with a search for lower electronic states, 2 runs (150 to 164 atoms): 189 to 271 s each on 16 vCPUs (AMD EPYC).", "RPBE single point on a slab in our DFT code, with a search for lower electronic states, 2 runs (150 to 164 atoms): 123 to 247 s each on 16 vCPUs (AMD EPYC, Intel Xeon).", "rev-vdW-DF2 single point on a slab in our DFT code, with a search for lower electronic states (150 atoms): 111 s on 16 vCPUs (AMD EPYC).", "searches for saddles and their ends with a learned potential, and not DFT (164 atoms): 34 s on one shared H100.", "rev-vdW-DF2 force constants of an adsorbate by finite differences in our DFT code, 3 runs (164 atoms): 1,585 to 2,494 s each on 16 vCPUs (AMD EPYC)."]}